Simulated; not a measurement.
{"material": "amorphous In₇₁Ga₁₉Si₁₀ oxide", "nominal_atomic_percent": {"Ga": 7.45, "In": 27.84, "O": 60.78, "Si": 3.92}, "how_its_cells_were_made": "The learned potential PET-MAD-S 1.6 cooled 6 melts of about 100 atoms (starting temperature 3000 to 3600 K) at 65 to 80 K/ps, with its pressure corrected to DFT's, to 45% of their starting temperature, and then to 300 K in a few ps. VASP, in r²SCAN+rVV10 without spin, then relaxed each glass's atoms and volume at 0 K. Springs kept the hot anions from pairing. So fast a quench leaves more disorder than a real glass has, and the composition may really crystallise or unmix.", "cell": "Number 6 of 6. One cell's values scatter about the glass's.", "atoms_in_the_cell": {"Ga": 8, "In": 28, "O": 62, "Si": 4}, "structure": {"method": "A learned potential's quench, last relaxed in r²SCAN+rVV10 by our DFT code.", "cubic_cell_side_angstrom": 10.903, "positions_angstrom": {"Ga": [[4.95, 0.12, 4.53], [0.8, 10.21, 0.1], [7.58, 9.94, 3.08], [8.46, 3.86, 1.44], [9.74, 8.37, 1.49], [3.58, 0.25, 9.66], [10.61, 5.9, 0.33], [5.82, 0.08, 1.1]], "In": [[5.46, 3.33, 1.3], [1.77, 2.35, 7.07], [6.31, 9.42, 9.57], [7.29, 8.74, 6.54], [7.46, 5.54, 6.33], [4.69, 3.33, 4.55], [3.2, 5.48, 6.58], [7.84, 4.0, 9.44], [9.62, 2.67, 6.85], [7.76, 2.27, 4.3], [2.01, 7.59, 9.29], [0.78, 10.26, 7.68], [1.1, 2.8, 10.82], [3.94, 9.25, 7.17], [10.59, 7.21, 6.24], [5.16, 6.42, 9.16], [5.05, 7.16, 4.43], [1.53, 9.85, 4.31], [9.44, 8.37, 8.95], [2.97, 1.05, 2.07], [10.17, 1.18, 2.28], [6.27, 1.6, 7.62], [1.62, 3.36, 3.94], [3.45, 8.43, 1.27], [9.69, 5.45, 3.44], [3.1, 5.24, 1.08], [8.91, 0.67, 9.83], [6.68, 6.82, 1.4]], "O": [[8.02, 9.93, 8.36], [0.14, 1.3, 7.82], [5.88, 1.43, 5.57], [8.22, 0.76, 2.85], [10.25, 9.61, 6.25], [3.01, 6.8, 4.87], [1.6, 8.6, 0.19], [9.55, 7.53, 10.77], [8.02, 8.47, 2.15], [3.39, 7.24, 7.73], [5.12, 0.0, 8.45], [3.44, 3.85, 2.78], [5.14, 5.2, 5.5], [2.96, 3.51, 5.77], [3.35, 3.42, 10.71], [5.1, 7.69, 2.45], [10.65, 0.01, 4.08], [5.82, 10.49, 2.9], [5.04, 9.39, 5.36], [10.49, 10.19, 9.59], [9.31, 4.62, 10.89], [1.18, 2.06, 2.32], [3.53, 6.86, 10.57], [5.73, 8.26, 7.88], [2.08, 0.72, 10.89], [2.42, 6.88, 2.34], [7.3, 10.72, 0.07], [0.75, 7.88, 4.39], [9.7, 4.44, 8.08], [10.5, 10.05, 1.51], [8.84, 1.05, 5.74], [6.5, 7.54, 10.4], [8.72, 7.36, 7.31], [7.32, 2.95, 0.37], [8.16, 2.07, 8.48], [3.86, 4.69, 8.45], [1.18, 3.59, 8.8], [4.56, 9.93, 0.07], [5.58, 2.86, 9.16], [9.4, 3.26, 2.95], [2.62, 9.83, 8.78], [6.22, 3.06, 3.22], [0.94, 5.32, 3.96], [10.5, 6.77, 2.05], [6.79, 5.35, 8.33], [7.78, 3.47, 6.03], [8.19, 9.69, 4.81], [0.38, 2.73, 5.5], [2.68, 9.95, 2.61], [4.68, 1.47, 0.98], [10.19, 1.75, 0.22], [3.65, 1.32, 4.05], [2.31, 10.33, 6.14], [6.92, 7.22, 5.18], [0.49, 6.04, 9.52], [1.06, 4.66, 0.88], [0.48, 8.17, 7.97], [7.87, 5.4, 2.33], [9.39, 5.77, 5.37], [5.29, 5.26, 0.74], [1.02, 5.55, 7.01], [3.27, 1.92, 8.57]], "Si": [[4.01, 3.27, 9.22], [0.34, 4.91, 8.35], [1.77, 6.71, 3.8], [9.52, 10.59, 5.22]]}}, "density": {"method": "The volume that VASP's r²SCAN+rVV10 gave after the learned potential's quench.", "known_error": "It was 4% from the measured density (root mean square) in 45 oxide glasses and dense films.", "g_per_cm3": 6.25}, "thermal_conductivity": {"method": "Calculated by the harmonic theory of Allen and Feldman, in r²SCAN+rVV10 without spin, by our plane-wave PAW DFT code. That relaxed the cell's atoms again at its volume, to 0.003 eV/Å, and found its force constants by perturbation theory, at 500 eV and Γ. They were interpolated to 4×4×4 wavevectors, with the long-ranged forces of the Born charges. A mode's diffusivity sums its couplings to the others by the heat flux, and we gave that sum's delta function a Gaussian's standard deviation of 1 meV, which is four spacings of the lower half of the modes. The modes have Bose–Einstein statistics, and the structure is frozen at every temperature. Anharmonicity, the long free paths of sound waves, any electrons' heat and a film's interfaces are left out.", "known_error": "It usually reads low, and it failed its check on films. For about 55 bulk oxide glasses at room temperature, it gave a median 0.8 of the measured value, and 0.65 to 1.1 for eight in ten. About a quarter of those were measured as diffusivities, which we multiplied by our own heat capacities. For 19 oxide and nitride films the median was 0.8 too, but that range was 0.5 to 1.6, and it predicted the changes between one laboratory's films no better than assuming none. In–Zn and In–Ga–Zn oxides read 0.45 to 0.75, and no oxide of Hf or Zr could be checked. Other temperatures are nearly unchecked, and the cold values can be much lower still, as Si₃N₄'s was at 100 K.", "at_300_k_w_per_m_k": 0.724, "along_x_y_and_z_at_300_k_w_per_m_k": [0.74, 0.732, 0.701], "by_temperature_w_per_m_k": {"100 K": 0.42, "150 K": 0.545, "200 K": 0.629, "250 K": 0.685, "300 K": 0.724, "400 K": 0.771, "500 K": 0.797, "600 K": 0.812}}, "dielectric_response": {"method": "Perturbation theory in r²SCAN+rVV10 by our DFT code, on a shifted 2×2×2 mesh, with the ions' part from the harmonic modes at Γ. One soft mode can dominate that part in a cell.", "known_error": "These weren't themselves checked against measurements. In 356 oxide cells both constants were a median 2% above those of a method in VASP, whose static constant erred by about 25% against measured oxides. That one was 1.6 to 1.8 times too high for five of nine films with much La or Zr, and only 0.4 to 0.6 of the four highest measured constants, those of Nb₂O₅, SrTa₂O₆, LaLuO₃ and a bismuth borate.", "electronic_dielectric_constant": 4.12, "static_dielectric_constant": 13.8, "mean_born_charges_e": {"Ga": 2.92, "In": 3.28, "O": -2.07, "Si": 3.27}}, "run_times": ["r²SCAN+rVV10 relaxation, perturbation theory with a field and Allen–Feldman sums in our DFT code (102 atoms): 700 s on 16 vCPUs (AMD EPYC)."]}